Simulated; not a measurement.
{"formula": "Ca2HfO4", "space_group": "Pbam", "property": "point defect", "of": {"defect": "Ca on Hf's site"}, "method": {"name": "r²SCAN supercell at one k-point, searched from several starting structures in PBEsol, relaxed in VASP, given its energies by single points in our DFT code, corrected for its size, and set against HSE06's band edges", "program": "VASP 6.6.1 for the supercells' structures, with our DFT code for their energies, our DFT code for the band edges and the permittivity, and pydefect 0.10.1 for the correction", "known_error": "This sort of defect wasn't checked systematically, but donors' levels deeper than 0.1 eV were 0.4 eV from measured ones on average, and anion vacancies' 0.6 eV, and localised holes were up to 0.8 eV too deep; formation energies were 0.5 eV off for Schottky and Frenkel pairs, nearly all in halides, and a like calculation of neutral oxygen vacancies was 0.8 eV off. All those tests but the oxygen vacancies' had VASP's energies for the supercells, and not our DFT code's. The cells weren't relaxed again in our DFT code, which would usually change the energies only slightly. A capture's relaxation and emission peak are more sensitive to that."}, "notes": ["Charges from +2 to −2 were calculated, in a supercell of 84 atoms whose images lie 11.3 Å apart. There, at one mean-value k-point, away from Γ, VASP relaxed 14 defect structures with PBEsol, and then, with r²SCAN, the best at each charge that the defect held. A relaxation stops, often at its first step in the second functional, once it is predicted to gain under 4 meV more in the first or 8 meV in the second, and that gain is counted. One that runs out of steps may have up to 50 meV left. The size correction (after Kumagai and Oba) uses a static permittivity of 12 to 23 by axis.", "The remaining notes are on the crystal's structure and ground state.", "The gap in r²SCAN is typically 20 to 30% too narrow, by our tests."], "caution": "Some of these results are doubtful; see the notes after them.", "values": {"host_band_gap_eV": 5.47, "stable_charges": [0, -1, -2], "further_charges_may_be_stable": true, "transition_levels": [{"charges": "0/-1", "above_valence_band_eV": null, "below_conduction_band_eV": null}, {"charges": "-1/-2", "above_valence_band_eV": 1.65, "below_conduction_band_eV": 3.82, "kind": "hole localised at the defect"}], "formation_energy_with_fermi_level_at_valence_band_top_eV": {"0": null, "-1": 3.65, "-2": 5.3}, "formation_energy_with_fermi_level_in_mid_gap_eV": -0.17, "growth_for_these_energies": {"favours_the_defect": "most", "chemical_potentials_from_elements_at_0_K_eV": {"Ca": -5.34, "Hf": -9.63}, "in_equilibrium_with": ["O₂ gas at 1000 K and 1 bar", "solid CaO from the Materials Project", "solid CaHfO₃ from the Materials Project"]}, "opposite_growth": {"chemical_potentials_from_elements_at_0_K_eV": {"Ca": -0.52, "Hf": 0.0}, "in_equilibrium_with": ["elemental Hf", "solid CaO from the Materials Project", "solid CaHfO₃ from the Materials Project"], "adds_to_formation_energy_eV": 4.82}, "unpaired_electrons": {"-1": 1, "-2": 0}, "capture_of_a_carrier": {"charge_before": -1, "captures": "electron", "zero_phonon_line_eV": 3.82, "relaxation_energy_eV": 0.89, "mean_phonon_energy_meV": 56, "huang_rhys_factor": 15.9, "classical_barrier_to_nonradiative_capture_eV": 2.43, "emission_peak_if_radiative_eV": 2.93, "emission_width_at_300_K_eV": 0.59}}, "structure": {"cell": {"a": 5.709, "b": 9.847, "c": 3.263}, "sites": [["Ca", "4g", 0.0668, 0.3195, 0], ["Hf", "2b", 0, 0, 0.5], ["O", "4g", 0.2278, 0.0444, 0], ["O", "4h", 0.1378, 0.8065, 0.5]], "relaxed_in": "r²SCAN", "starting_structure": "a calculated one from the Materials Project"}, "ground_state": {"method": "r²SCAN", "program": "our DFT code", "energy_above_hull_meV_per_atom": 3, "magnetic_order": "none"}, "notes_on_the_results": {"notes": ["Aligned by the mean electrostatic potential, HSE06's valence-band top lies 0.73 eV below r²SCAN's, and its conduction-band bottom 0.34 eV above r²SCAN's, whose gap is 4.40 eV with the supercell's settings. These values leave out spin–orbit coupling, which hardly changes the ground state's gap. Unless it is said below, a deep level stays put while those edges move, so its depth changes by that edge's shift.", "The formation energies and levels are from single points in our DFT code with r²SCAN, at the same k-point, on the structures that VASP relaxed: the perfect cell's and the defect's at charges of +1, 0, −1 and −2, and also as the trapped hole distorts it. The elements' energies are our DFT code's too, as the chemical potentials are. The structures, the spins, the orbitals that decide which states count, the band masses and the relaxation that follows a capture are VASP's. So are r²SCAN's own gap and band edges above, and the energy by which the perfect crystal traps a carrier, which therefore compares only roughly with the energies here.", "The level (0/−1) isn't given: a further hole may well be held like the one before it, but this method can't show how deeply. At the level (−1/−2) the hole is localised on a single O (one with 5 Ca neighbours). Its energy is taken from the orbital that it empties, in the distorted cell with that orbital filled, since r²SCAN would spread it out, and moves with the valence-band top from r²SCAN to HSE06. It isn't known whether the defect can turn positive.", "At a charge of −2, it has 6 O at 2.24 to 2.36 Å, where Hf had 6 O at 2.06 to 2.13 Å. At a charge of −1 the defect has the localised hole. 73% of its orbital is on one O, with 6% on another O, 4.5 Å away. The first O's 5 bonds to Ca, of 2.24 to 2.30 Å, lengthen by between 0.07 and 0.10 Å.", "At a charge of 0 it or the atoms near it can rearrange, but the best such structure that was found misses being stable by 0.43 eV where it comes nearest: it has 6 O at 2.16 to 2.38 Å, where Hf had 6 O at 2.06 to 2.13 Å, and lies 0.4 Å off the site, and one O atom has moved 0.8 Å off its site, and two O have formed a bond of 1.55 Å.", "These energies put the crystal 3 meV per atom above its competing phases of other formulas, which is within the functional's error, so it is taken as level with them, which narrows the chemical potentials' range or fixes them.", "At a charge of −1 the defect can capture an electron from the conduction-band bottom, which frees 3.82 eV. The atoms then move, by 1.6 amu^½ Å in mass-weighted distance, and give 0.89 eV to phonons, so the emission peaks at 2.93 eV. Of that relaxation, 0.35 eV is the correction for the cell's size, mostly for the ions' polarisation beyond it. The motion and its forces are only those within the cell. By the forces that set off that motion, the phonons' mean energy is 56 meV, and so the Huang–Rhys factor is 16. That makes the band 0.52 eV wide at half its height in the cold, and 0.59 eV at 300 K. The two states' parabolas cross 2.4 eV up, which is the classical barrier to capture without light. Any error in HSE06's gap passes into these energies. Stiff modes rule the phonons' mean energy, so the Huang–Rhys factor is a lower bound. In our tests in GaN, this method's emission peaks were 0.15 to 0.9 eV too low.", "These further numbers aren't settled. By r²SCAN's own states, at +1, 0, −1 and −2, without the trapped one, (0/−1) lies 0.08 eV inside the valence band.", "By this method a hole also traps itself in the perfect crystal, by 0.45 eV, so no more than the rest of its depth binds it to the defect.", "These numbers aren't settled, and are only for information. With the Fermi level at the valence-band top, the formation energy came out at 3.57 eV or less at a charge of 0. A bound isn't a run's energy, but that of the next charge with a weakly bound carrier added.", "O₂ is taken as no richer than at 1000 K and 1 bar, and all else is at 0 K. With the Fermi level less than 2.82 eV below the conduction-band bottom its energy is below zero, so it would form until it had pushed the Fermi level back.", "Only the nearest neighbours are listed, so longer bonds may be left out. HSE06 often makes so wide a gap too narrow, by a few tenths of an eV or, in the widest, by over 2 eV, so levels may lie further from one edge or both than is given, and one just inside the true gap may be missed. The edges' error also passes into the formation energies of charged states, and of those with a shallow or localised carrier.", "The remaining notes are on the crystal's structure and ground state.", "Learned potentials relaxed some other structures of this formula and put them higher, and DFT didn't calculate them, so one may still be lower."]}, "run_times": {"this_property": ["Our DFT code, r²SCAN single point, 7 runs: from 6 s (14 atoms, 60 k-points) to 3.7 min (84 atoms, 1 k-point, spin-polarised, charged cell) on 4 vCPUs, summing to 11 min.", "Our DFT code, HSE06 single point with band energies (14 atoms, 30 k-points, bands at 2 k-points): 39 s on 16 vCPUs (AMD EPYC).", "Our DFT code, r²SCAN single point with band energies, 2 runs (14 atoms, 135 k-points): 11 s (bands at 4 k-points) and 33 s (bands at 16 k-points) on 4 vCPUs.", "Our DFT code, r²SCAN DFPT Γ-point phonons, permittivity and Born charges with their ground state (14 atoms, 60 k-points, further k-points of its own for the field's response): 1.9 min on 4 vCPUs (Intel Xeon 6975P-C).", "pydefect, finite-size charge corrections, 23 runs: 2 to 4 s each on 4 vCPUs, summing to 61 s.", "Its runs, timed or not, include those on the perfect crystal, and any on an element, but not those behind its hull of competing phases."]}}